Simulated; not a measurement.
{"formula": "CrMn4Co10Ge5", "space_group": "R-3m", "property": "magnetic ground state among collinear orders", "method": {"name": "r²SCAN", "program": "dft", "known_error": "On metals of V to Ni other than oxides and halides in our tests, it told rightly whether a magnet has a net moment or is an antiferromagnet in 82 of 96, made strong magnets' net moments 14% too large on average, and gave moments to 13 of 22 that have no magnetic order. Its competing phases and elements may have used any of our builds. Put on one zero, their energies agreed within 0.13 meV per atom in nine of ten, but about one magnetic run in fifty ended in another state."}, "notes": ["The moments are spins alone, and a site's is that within a sphere whose radius is about 0.4 of its atom's shortest bond.", "A label such as Mn1 counts that element's sites, in the structure's order.", "The polarisation is averaged over about 0.1 eV.", "Moments that are too large can reverse the polarisation's sign, as they do in iron.", "In our tests r²SCAN made most magnetic metals' net moments too large, a few by over half. A weak moment can be several times too large, and even a large one may not be real."], "caution": "Some of these results are doubtful; see the notes after them.", "values": {"magnetic_order": "ferromagnetic", "kind_of_order_is_decided_in_this_method": true, "net_moment_μB_per_formula_unit": 24.08, "magnetisation_T": 1.22, "site_moments_μB": {"Cr": 2.09, "Mn1": 3.19, "Mn2": 3.17, "Co1": 1.04, "Co2": 1.05, "Co3": 1.07, "Co4": 0.98, "Co5": 1.02, "Ge1": -0.05, "Ge2": -0.04, "Ge3": -0.04}, "spin_polarisation_at_fermi_level_percent": 82, "list_of_orders": [{"order": "parallel spins", "energy_meV_per_magnetic_atom": 0}, {"order": "Cr opposed to Mn (spins opposed in all of the Co1–Cr pairs at 2.46 Å, none of the Co5–Mn2 pairs at 2.46 Å, all of the Co4–Cr pairs at 2.46 Å and none of the Co2–Mn1 pairs at 2.46 Å)", "energy_meV_per_magnetic_atom": 34}, {"order": "spins opposed in none of the Co1–Cr pairs at 2.46 Å, none of the Co5–Mn2 pairs at 2.46 Å, none of the Co4–Cr pairs at 2.46 Å and 1/4 of the Co2–Mn1 pairs at 2.46 Å", "energy_meV_per_magnetic_atom": 34}]}, "structure": {"cell": {"a": 4.021, "c": 49.243}, "sites": [["Cr", "3a", 0, 0, 0], ["Mn", "6c", 0, 0, 0.2], ["Mn", "6c", 0, 0, 0.4], ["Co", "6c", 0, 0, 0.0499], ["Co", "6c", 0, 0, 0.15], ["Co", "6c", 0, 0, 0.2501], ["Co", "6c", 0, 0, 0.3499], ["Co", "6c", 0, 0, 0.4499], ["Ge", "3b", 0, 0, 0.5], ["Ge", "6c", 0, 0, 0.1001], ["Ge", "6c", 0, 0, 0.3002]], "relaxed_in": "r²SCAN", "starting_structure": "a calculated one from the Materials Project"}, "ground_state": {"method": "r²SCAN", "program": "dft", "energy_above_hull_meV_per_atom": 0}, "notes_on_the_results": {"notes": ["By their coarse meshes of k-points, the list's energies can be several meV off.", "This is the lowest state found from 56 collinear starts. The list's distances and energies, per Cr or Mn or Co atom, are from rougher runs with fewer k-points, on the structure relaxed from parallel spins. With the two compared states relaxed and with the full k-points, the best other state (spins opposed in none of the Co1–Cr pairs at 2.46 Å, none of Co5–Mn2 at 2.46 Å, none of Co4–Cr at 2.46 Å and 1/4 of Co2–Mn1 at 2.46 Å) lies 29 meV per Cr or Mn or Co atom higher. The list leaves out further states, from +49 up.", "It isn't a half-metal: the minority spin has a gap of 1.30 eV, but the Fermi level lies 0.10 eV below it."]}}